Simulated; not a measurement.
{"formula": "Ti7SiN8", "space_group": "Fm-3m", "property": "dilute substitutional solute", "of": {"solute": "Al"}, "method": {"name": "r²SCAN supercell, relaxed in a fixed cell and corrected for its strain", "program": "dft", "known_error": "In pure non-magnetic metals, plain r²SCAN missed 22 measured heats of solution by 0.13 eV on average and up to 0.5, 32 changes of volume by 0.6 Å³ and up to 3.8, with transition metals' the worst, and 18 bindings with a vacancy by 0.07 eV and up to 0.2, and all three heats at saturation were 0.3 to 0.7 eV too high; no compound was checked."}, "notes": ["One atom of Al took the place of one of Si or Ti or N in a supercell of 96 atoms that repeats every 10.3 Å, and the atoms were relaxed in the fixed cell. Each of five unlike sites was calculated.", "No site between the atoms was calculated. Each relaxation kept its starting symmetry, so a lower form with less would have been missed. Zero-point motion and the entropy of vibrations are left out.", "An element's sites are numbered in the order in which the structure lists them."], "values": {"replaces": "Si", "heat_of_solution_from_its_element_eV": -2.73, "chemical_potential_of_the_replaced_atom_for_that_heat_from_its_element_eV": 0.0, "heat_of_solution_at_saturation_eV": -1.71, "change_of_volume_Å3_per_solute_atom": 1.2}, "structure": {"cell": {"a": 8.403}, "sites": [["Ti", "4a", 0, 0, 0], ["Ti", "24d", 0, 0.25, 0.25], ["Si", "4b", 0.5, 0.5, 0.5], ["N", "8c", 0.25, 0.25, 0.25], ["N", "24e", 0.2688, 0, 0]], "relaxed_in": "r²SCAN", "starting_structure": "an ordered model of a disordered alloy, made by putting other elements into a structure from the Materials Project or the Crystallography Open Database and relaxing it with the learned potential PET-OMat"}, "ground_state": {"method": "r²SCAN", "program": "dft", "energy_above_hull_meV_per_atom": 175, "magnetic_order": "none"}, "notes_on_the_results": {"notes": ["Its heat of solution on Si is −2.73 eV, counted from fcc Al (space group Fm-3m), so dissolving it gives off heat. That is for the growth of the host that favours the solute most, with a chemical potential, counted from the element at 0 K, of 0.00 eV for Si, in equilibrium with solid Si₃N₄ from the Materials Project and solid TiN from the Materials Project. It would be −0.28 eV on Ti2, 0.36 eV on Ti1, 6.22 eV on N2 and 7.44 eV on N1, in the growth that favours each. At saturation the heat on Si is −1.71 eV, with chemical potentials, counted from the elements at 0 K, of −1.02 eV for Al and 0.00 eV for Si, in equilibrium with solid TiN from the Materials Project and solid AlN from the Materials Project. With little or no cost even then, it may dissolve far beyond the dilute limit, or form a compound that isn't listed. The host lies 175 meV per atom above its competing phases, which set the chemical potentials. Its own atoms' are on average that much higher, and one element's may be several times that, which would shift the heats.", "Relaxing moves the nearest atoms: 6 N by 0.10 Å outwards on average. By the cell's stress and the host's bulk modulus, each atom of Al would swell the crystal by 1.2 Å³, or 12% of a mean atom's volume. No moment was put on the solute."]}, "run_times": {"this_property": ["Choice of a supercell: 2 s on 16 vCPUs (AMD EPYC).", "r²SCAN single point, 3 runs (16 atoms, 1,152 k-points): 61 to 81 s each on 4 vCPUs (AMD EPYC), summing to 3.4 min.", "r²SCAN single point, 10 runs (96 atoms): from 61 s (3×3×3 k-mesh, spin-polarised) to 7.0 min (192 k-points) on 16 vCPUs, summing to 34 min.", "r²SCAN relaxation in a fixed cell, 10 runs (96 atoms, 3×3×3 k-mesh): from 43 s (5 steps) to 5.1 min (15 steps) on 16 vCPUs (AMD EPYC), summing to 17 min.", "Together these used 14 vCPU-hours.", "Its runs, timed or not, include those on the perfect crystal, but not any shared ones behind its elements' energies and its competing phases."]}}